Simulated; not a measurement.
{"series": "added H, on bare Ge(100), with buckled dimers (p(2×2))", "what_changes": "the coverage", "about": "These values are gathered from the members' own records, and the series may have further members that aren't given here. A pair of members is compared in the methods that have both. The methods disagree on it if two put it in opposite orders, each by more than any stated margin, and it's otherwise too close to tell if one is within that margin. Signs are counted likewise. A percentage is null where the mean size is within the margin. Agreement between methods doesn't show that they're right.", "quantities": [{"quantity": "the mean energy of 1/2 H₂(g) → H(surface), in eV", "methods_and_checks": ["r²SCAN+rVV10, on the lowest structures that a search on learned potentials and DFT's relaxations found. A mean or a change counts from the starting surface. RPBE, rev-vdW-DF2 and HSE06 are single points on the r²SCAN+rVV10 structures and lattice, and of those only rev-vdW-DF2 has dispersion. The cell keeps the untreated lattice, so a modified layer can be strained. Energies have no zero-point, thermal or spin–orbit terms, and none is a barrier. Against measurements, r²SCAN+rVV10 overbound atoms on metals by a mean 12% of their bonds (28% for halogens), where RPBE erred by 5%, and its shifts of levels were off by 38%. Both missed our marks. No binding energy was checked on a semiconductor."], "members": [{"member": "1.6 per nm², or 1/4 for each (1×1) cell of the unreconstructed face", "note": "The added atoms lie on the surface, and break none of its back bonds.", "r²SCAN+rVV10": -0.62, "RPBE": -0.34, "rev-vdW-DF2": -0.41, "HSE06": -0.6}, {"member": "3.1 per nm², or 1/2 for each (1×1) cell of the unreconstructed face", "note": "The added atoms lie on the surface, and break none of its back bonds.", "r²SCAN+rVV10": -0.64, "RPBE": -0.37, "rev-vdW-DF2": -0.43, "HSE06": -0.63}, {"member": "4.7 per nm², or 3/4 for each (1×1) cell of the unreconstructed face", "note": "The added atoms lie on the surface, and break none of its back bonds.", "r²SCAN+rVV10": -0.65, "RPBE": -0.37, "rev-vdW-DF2": -0.44, "HSE06": -0.63}, {"member": "6.3 per nm², or 1 for each (1×1) cell of the unreconstructed face", "note": "The added atoms lie on the surface, and break none of its back bonds.", "r²SCAN+rVV10": -0.66, "RPBE": -0.38, "rev-vdW-DF2": -0.44, "HSE06": -0.65}, {"member": "7.8 per nm², or 5/4 for each (1×1) cell of the unreconstructed face", "note": "Back bonds broken in the cell: 1. Added atoms that lie beneath a neighbour: 0. Atoms other than H, N, O, S and halogens that lie over 1.2 Å from the starting places that they best match: 1 Ge (up to 1.3 Å).", "r²SCAN+rVV10": -0.53, "RPBE": -0.28, "rev-vdW-DF2": -0.35, "HSE06": -0.51}, {"member": "9.4 per nm², or 3/2 for each (1×1) cell of the unreconstructed face", "note": "Back bonds broken in the cell: 2. Added atoms that lie beneath a neighbour: 0. Atoms other than H, N, O, S and halogens that lie over 1.2 Å from the starting places that they best match: 2 Ge (up to 1.3 Å).", "r²SCAN+rVV10": -0.44, "RPBE": -0.21, "rev-vdW-DF2": -0.28, "HSE06": -0.42}, {"member": "12.5 per nm², or 2 for each (1×1) cell of the unreconstructed face", "note": "Back bonds broken in the cell: 4. Added atoms that lie beneath a neighbour: 0. Atoms other than H, N, O, S and halogens that lie over 1.2 Å from the starting places that they best match: 3 Ge (up to 2.2 Å).", "r²SCAN+rVV10": -0.29, "RPBE": -0.09, "rev-vdW-DF2": -0.16, "HSE06": -0.28}], "agreement": {"margin": 0.03, "all methods": {"on_each_member's_sign": {"agree": 7, "disagree": 0}, "on_each_pair's_order": {"agree": 15, "disagree": 0, "too_close_to_tell": 6}}, "RPBE against r²SCAN+rVV10": {"on_each_member's_sign": {"agree": 7, "disagree": 0}, "on_each_pair's_order": {"agree": 16, "disagree": 0, "too_close_to_tell": 5}, "mean_difference": 0.256, "mean_absolute_difference_as_percent_of_the_mean_size": 46.7, "mean_absolute_difference_in_changes_between_members_as_percent_of_their_mean_size": 22.6}, "rev-vdW-DF2 against r²SCAN+rVV10": {"on_each_member's_sign": {"agree": 7, "disagree": 0}, "on_each_pair's_order": {"agree": 15, "disagree": 0, "too_close_to_tell": 6}, "mean_difference": 0.189, "mean_absolute_difference_as_percent_of_the_mean_size": 34.5, "mean_absolute_difference_in_changes_between_members_as_percent_of_their_mean_size": 24.4}, "HSE06 against r²SCAN+rVV10": {"on_each_member's_sign": {"agree": 7, "disagree": 0}, "on_each_pair's_order": {"agree": 16, "disagree": 0, "too_close_to_tell": 5}, "mean_difference": 0.0157, "mean_absolute_difference_as_percent_of_the_mean_size": 2.9, "mean_absolute_difference_in_changes_between_members_as_percent_of_their_mean_size": 3.7}}}, {"quantity": "the rise of the vacuum level over the slab's inside, in eV", "methods_and_checks": [{"for": ["1.6 per nm², or 1/4 for each (1×1) cell of the unreconstructed face", "3.1 per nm², or 1/2 for each (1×1) cell of the unreconstructed face", "4.7 per nm², or 3/4 for each (1×1) cell of the unreconstructed face", "6.3 per nm², or 1 for each (1×1) cell of the unreconstructed face"], "about": "r²SCAN+rVV10, on the lowest structures that a search on learned potentials and DFT's relaxations found. A mean or a change counts from the starting surface. RPBE, rev-vdW-DF2 and HSE06 are single points on the r²SCAN+rVV10 structures and lattice, and of those only rev-vdW-DF2 has dispersion. The cell keeps the untreated lattice, so a modified layer can be strained. Energies have no zero-point, thermal or spin–orbit terms, and none is a barrier. Against measurements, r²SCAN+rVV10 overbound atoms on metals by a mean 12% of their bonds (28% for halogens), where RPBE erred by 5%, and its shifts of levels were off by 38%. Both missed our marks. No binding energy was checked on a semiconductor."}, {"for": ["7.8 per nm², or 5/4 for each (1×1) cell of the unreconstructed face", "9.4 per nm², or 3/2 for each (1×1) cell of the unreconstructed face", "12.5 per nm², or 2 for each (1×1) cell of the unreconstructed face"], "about": "r²SCAN+rVV10, on the lowest structures that a search on learned potentials and DFT's relaxations found. A mean or a change counts from the starting surface. RPBE, rev-vdW-DF2 and HSE06 are single points on the r²SCAN+rVV10 structures and lattice, and of those only rev-vdW-DF2 has dispersion. The cell keeps the untreated lattice, so a modified layer can be strained. Energies have no zero-point, thermal or spin–orbit terms, and none is a barrier. Against measurements, r²SCAN+rVV10 overbound atoms on metals by a mean 12% of their bonds (28% for halogens), where RPBE erred by 5%, and its shifts of levels were off by 38%. Both missed our marks. No binding energy was checked on a semiconductor. A rebuilt layer's shift of levels depends on the structure that its search ended in, which all the methods share. In 76 such layers a second search moved it by a mean 22% (0.24 eV) in r²SCAN+rVV10, and by up to 2 eV, with a change of sign. It moved 78 plain overlayers' shifts by a mean 4%, and seven of those by 0.05 to 0.5 eV."}], "members": [{"member": "1.6 per nm², or 1/4 for each (1×1) cell of the unreconstructed face", "r²SCAN+rVV10": -0.03, "RPBE": 0.0, "rev-vdW-DF2": 0.0, "HSE06": -0.02}, {"member": "3.1 per nm², or 1/2 for each (1×1) cell of the unreconstructed face", "r²SCAN+rVV10": -0.09, "RPBE": -0.02, "rev-vdW-DF2": -0.02, "HSE06": -0.06}, {"member": "4.7 per nm², or 3/4 for each (1×1) cell of the unreconstructed face", "r²SCAN+rVV10": -0.14, "RPBE": -0.04, "rev-vdW-DF2": -0.03, "HSE06": -0.09}, {"member": "6.3 per nm², or 1 for each (1×1) cell of the unreconstructed face", "r²SCAN+rVV10": -0.21, "RPBE": -0.07, "rev-vdW-DF2": -0.07, "HSE06": -0.15}, {"member": "7.8 per nm², or 5/4 for each (1×1) cell of the unreconstructed face", "r²SCAN+rVV10": -0.21, "RPBE": -0.08, "rev-vdW-DF2": -0.07, "HSE06": -0.15}, {"member": "9.4 per nm², or 3/2 for each (1×1) cell of the unreconstructed face", "r²SCAN+rVV10": -0.2, "RPBE": -0.07, "rev-vdW-DF2": -0.06, "HSE06": -0.13}, {"member": "12.5 per nm², or 2 for each (1×1) cell of the unreconstructed face", "r²SCAN+rVV10": -0.22, "RPBE": -0.09, "rev-vdW-DF2": -0.08, "HSE06": -0.14}], "agreement": {"margin": 0.03, "all methods": {"on_each_member's_sign": {"agree": 4, "disagree": 0, "too_close_to_tell": 3}, "on_each_pair's_order": {"agree": 10, "disagree": 0, "too_close_to_tell": 11}}, "RPBE against r²SCAN+rVV10": {"on_each_member's_sign": {"agree": 5, "disagree": 0, "too_close_to_tell": 2}, "on_each_pair's_order": {"agree": 11, "disagree": 0, "too_close_to_tell": 10}, "mean_difference": 0.104, "mean_absolute_difference_as_percent_of_the_mean_size": 66.4, "mean_absolute_difference_in_changes_between_members_as_percent_of_their_mean_size": 54.5}, "rev-vdW-DF2 against r²SCAN+rVV10": {"on_each_member's_sign": {"agree": 4, "disagree": 0, "too_close_to_tell": 3}, "on_each_pair's_order": {"agree": 11, "disagree": 0, "too_close_to_tell": 10}, "mean_difference": 0.11, "mean_absolute_difference_as_percent_of_the_mean_size": 70.0, "mean_absolute_difference_in_changes_between_members_as_percent_of_their_mean_size": 56.8}, "HSE06 against r²SCAN+rVV10": {"on_each_member's_sign": {"agree": 6, "disagree": 0, "too_close_to_tell": 1}, "on_each_pair's_order": {"agree": 14, "disagree": 0, "too_close_to_tell": 7}, "mean_difference": 0.0514, "mean_absolute_difference_as_percent_of_the_mean_size": 32.7, "mean_absolute_difference_in_changes_between_members_as_percent_of_their_mean_size": 34.1}}}, {"quantity": "the energy to take off GeH(g), in eV", "methods_and_checks": ["r²SCAN+rVV10. Each value is one local removal from the lowest structure that a search found, with ligands from within 5 Å. What stays behind was only relaxed, so a value is an upper bound, and can jump by several eV between members with the atom that was within reach and how well its hole heals. All the methods share those structures, so their agreement doesn't make such a jump a trend in etching. None has been checked against a measurement. RPBE, rev-vdW-DF2 and HSE06 are single points on the r²SCAN+rVV10 structures and lattice, and of those only rev-vdW-DF2 has dispersion. The cell keeps the untreated lattice, so a modified layer can be strained. Energies have no zero-point, thermal or spin–orbit terms, and none is a barrier."], "members": [{"member": "1.6 per nm², or 1/4 for each (1×1) cell of the unreconstructed face", "note": "Bonds cut: 3 Ge–Ge and 1 Ge–H. It had none of its 1 ligand, and took 1 from other atoms. Its own record lists a doubt.", "r²SCAN+rVV10": 5.19, "RPBE": 4.02, "rev-vdW-DF2": 4.46, "HSE06": 5.02}, {"member": "3.1 per nm², or 1/2 for each (1×1) cell of the unreconstructed face", "note": "Bonds cut: 3 Ge–Ge and 1 Ge–H. It had none of its 1 ligand, and took 1 from other atoms.", "r²SCAN+rVV10": 5.33, "RPBE": 4.19, "rev-vdW-DF2": 4.7, "HSE06": 5.1}, {"member": "4.7 per nm², or 3/4 for each (1×1) cell of the unreconstructed face", "note": "Bonds cut: 3 Ge–Ge and 1 Ge–H. It had none of its 1 ligand, and took 1 from other atoms.", "r²SCAN+rVV10": 5.44, "RPBE": 4.23, "rev-vdW-DF2": 4.76, "HSE06": 5.25}, {"member": "6.3 per nm², or 1 for each (1×1) cell of the unreconstructed face", "note": "Bonds cut: 3 Ge–Ge. It had 1 of its 1 ligand already. With the rest in its lowest known form it would be 5.58 eV in r²SCAN+rVV10.", "r²SCAN+rVV10": 5.78, "RPBE": 4.48, "rev-vdW-DF2": 5.05, "HSE06": 5.61}], "agreement": {"margin": 0.03, "all methods": {"on_each_member's_sign": {"agree": 4, "disagree": 0}, "on_each_pair's_order": {"agree": 6, "disagree": 0}}, "RPBE against r²SCAN+rVV10": {"on_each_member's_sign": {"agree": 4, "disagree": 0}, "on_each_pair's_order": {"agree": 6, "disagree": 0}, "mean_difference": -1.21, "mean_absolute_difference_as_percent_of_the_mean_size": 22.2, "mean_absolute_difference_in_changes_between_members_as_percent_of_their_mean_size": 27.7}, "rev-vdW-DF2 against r²SCAN+rVV10": {"on_each_member's_sign": {"agree": 4, "disagree": 0}, "on_each_pair's_order": {"agree": 6, "disagree": 0}, "mean_difference": -0.693, "mean_absolute_difference_as_percent_of_the_mean_size": 12.7, "mean_absolute_difference_in_changes_between_members_as_percent_of_their_mean_size": 18.6}, "HSE06 against r²SCAN+rVV10": {"on_each_member's_sign": {"agree": 4, "disagree": 0}, "on_each_pair's_order": {"agree": 6, "disagree": 0}, "mean_difference": -0.19, "mean_absolute_difference_as_percent_of_the_mean_size": 3.5, "mean_absolute_difference_in_changes_between_members_as_percent_of_their_mean_size": 10.6}}}, {"quantity": "the energy to take off GeH₂(g), in eV", "methods_and_checks": ["r²SCAN+rVV10. Each value is one local removal from the lowest structure that a search found, with ligands from within 5 Å. What stays behind was only relaxed, so a value is an upper bound, and can jump by several eV between members with the atom that was within reach and how well its hole heals. All the methods share those structures, so their agreement doesn't make such a jump a trend in etching. None has been checked against a measurement. RPBE, rev-vdW-DF2 and HSE06 are single points on the r²SCAN+rVV10 structures and lattice, and of those only rev-vdW-DF2 has dispersion. The cell keeps the untreated lattice, so a modified layer can be strained. Energies have no zero-point, thermal or spin–orbit terms, and none is a barrier."], "members": [{"member": "1.6 per nm², or 1/4 for each (1×1) cell of the unreconstructed face", "note": "Bonds cut: 3 Ge–Ge and 1 Ge–H. It had 1 of its 2 ligands, and took 1 from other atoms.", "r²SCAN+rVV10": 5.04, "RPBE": 3.5, "rev-vdW-DF2": 4.02, "HSE06": 4.78}, {"member": "3.1 per nm², or 1/2 for each (1×1) cell of the unreconstructed face", "note": "Bonds cut: 3 Ge–Ge and 1 Ge–H. It had 1 of its 2 ligands, and took 1 from other atoms.", "r²SCAN+rVV10": 5.08, "RPBE": 3.64, "rev-vdW-DF2": 4.13, "HSE06": 4.79}, {"member": "4.7 per nm², or 3/4 for each (1×1) cell of the unreconstructed face", "note": "Bonds cut: 3 Ge–Ge and 2 Ge–H. It had none of its 2 ligands, and took 2 from other atoms.", "r²SCAN+rVV10": 5.02, "RPBE": 3.64, "rev-vdW-DF2": 4.11, "HSE06": 4.74}, {"member": "6.3 per nm², or 1 for each (1×1) cell of the unreconstructed face", "note": "Bonds cut: 3 Ge–Ge and 1 Ge–H. It had 1 of its 2 ligands, and took 1 from other atoms. With the rest in its lowest known form it would be 5.18 eV in r²SCAN+rVV10.", "r²SCAN+rVV10": 5.28, "RPBE": 3.72, "rev-vdW-DF2": 4.26, "HSE06": 5.02}, {"member": "7.8 per nm², or 5/4 for each (1×1) cell of the unreconstructed face", "note": "Bonds cut: 2 Ge–Ge. It had 2 of its 2 ligands already.", "r²SCAN+rVV10": 3.99, "RPBE": 2.73, "rev-vdW-DF2": 3.29, "HSE06": 3.72}, {"member": "9.4 per nm², or 3/2 for each (1×1) cell of the unreconstructed face", "note": "Bonds cut: 2 Ge–Ge. It had 2 of its 2 ligands already.", "r²SCAN+rVV10": 4.0, "RPBE": 2.72, "rev-vdW-DF2": 3.3, "HSE06": 3.72}, {"member": "12.5 per nm², or 2 for each (1×1) cell of the unreconstructed face", "note": "Bonds cut: 1 Ge–H and 1 Ge–Ge. It had 2 of its 2 ligands already.", "r²SCAN+rVV10": 2.3, "RPBE": 1.66, "rev-vdW-DF2": 2.05, "HSE06": 1.99}], "agreement": {"margin": 0.03, "all methods": {"on_each_member's_sign": {"agree": 7, "disagree": 0}, "on_each_pair's_order": {"agree": 17, "disagree": 1, "too_close_to_tell": 3}}, "RPBE against r²SCAN+rVV10": {"on_each_member's_sign": {"agree": 7, "disagree": 0}, "on_each_pair's_order": {"agree": 18, "disagree": 0, "too_close_to_tell": 3}, "mean_difference": -1.3, "mean_absolute_difference_as_percent_of_the_mean_size": 29.6, "mean_absolute_difference_in_changes_between_members_as_percent_of_their_mean_size": 28.6}, "rev-vdW-DF2 against r²SCAN+rVV10": {"on_each_member's_sign": {"agree": 7, "disagree": 0}, "on_each_pair's_order": {"agree": 18, "disagree": 0, "too_close_to_tell": 3}, "mean_difference": -0.793, "mean_absolute_difference_as_percent_of_the_mean_size": 18.1, "mean_absolute_difference_in_changes_between_members_as_percent_of_their_mean_size": 26.3}, "HSE06 against r²SCAN+rVV10": {"on_each_member's_sign": {"agree": 7, "disagree": 0}, "on_each_pair's_order": {"agree": 18, "disagree": 0, "too_close_to_tell": 3}, "mean_difference": -0.279, "mean_absolute_difference_as_percent_of_the_mean_size": 6.3, "mean_absolute_difference_in_changes_between_members_as_percent_of_their_mean_size": 1.8}}}, {"quantity": "the mean energy of 1/2 H₂(g) → H(surface), with the RPA, in eV", "methods_and_checks": ["r²SCAN+rVV10, as for the other mean energy. The RPA is exact exchange and the random-phase approximation's correlation on PBEsol's orbitals, in the DFT code, as single points without spin on the r²SCAN+rVV10 structures, and rSE adds renormalised single excitations. The slabs have one shifted k-point, or 2×2 where that needed a large correction, and 10 Å or more of vacuum, and the response a cutoff of 200 eV, with the DFT code's own corrections for the mesh and that cutoff. A 2×2 mesh moved three such energies by at most 2%, and six with large corrections by 1 to 22% (about 0.02 eV at most). 400 eV moved three on Si(100) by about 1%. These values haven't been checked against measurements."], "members": [{"member": "1.6 per nm², or 1/4 for each (1×1) cell of the unreconstructed face", "r²SCAN+rVV10": -0.62, "RPA": -0.51, "RPA+rSE": -0.56}, {"member": "3.1 per nm², or 1/2 for each (1×1) cell of the unreconstructed face", "r²SCAN+rVV10": -0.64, "RPA": -0.54, "RPA+rSE": -0.58}, {"member": "4.7 per nm², or 3/4 for each (1×1) cell of the unreconstructed face", "r²SCAN+rVV10": -0.65, "RPA": -0.54, "RPA+rSE": -0.59}, {"member": "6.3 per nm², or 1 for each (1×1) cell of the unreconstructed face", "r²SCAN+rVV10": -0.66, "RPA": -0.56, "RPA+rSE": -0.6}, {"member": "7.8 per nm², or 5/4 for each (1×1) cell of the unreconstructed face", "r²SCAN+rVV10": -0.53, "RPA": -0.43, "RPA+rSE": -0.48}, {"member": "9.4 per nm², or 3/2 for each (1×1) cell of the unreconstructed face", "r²SCAN+rVV10": -0.44, "RPA": -0.35, "RPA+rSE": -0.4}, {"member": "12.5 per nm², or 2 for each (1×1) cell of the unreconstructed face", "r²SCAN+rVV10": -0.29, "RPA": -0.21, "RPA+rSE": -0.26}], "agreement": {"margin": 0.03, "all methods": {"on_each_member's_sign": {"agree": 7, "disagree": 0}, "on_each_pair's_order": {"agree": 16, "disagree": 0, "too_close_to_tell": 5}}, "RPA against r²SCAN+rVV10": {"on_each_member's_sign": {"agree": 7, "disagree": 0}, "on_each_pair's_order": {"agree": 16, "disagree": 0, "too_close_to_tell": 5}, "mean_difference": 0.0986, "mean_absolute_difference_as_percent_of_the_mean_size": 18.0, "mean_absolute_difference_in_changes_between_members_as_percent_of_their_mean_size": 7.9}, "RPA+rSE against r²SCAN+rVV10": {"on_each_member's_sign": {"agree": 7, "disagree": 0}, "on_each_pair's_order": {"agree": 16, "disagree": 0, "too_close_to_tell": 5}, "mean_difference": 0.0514, "mean_absolute_difference_as_percent_of_the_mean_size": 9.4, "mean_absolute_difference_in_changes_between_members_as_percent_of_their_mean_size": 8.5}}}, {"quantity": "the energy to take off GeH₄(g), in eV", "methods_and_checks": ["r²SCAN+rVV10. Each value is one local removal from the lowest structure that a search found, with ligands from within 5 Å. What stays behind was only relaxed, so a value is an upper bound, and can jump by several eV between members with the atom that was within reach and how well its hole heals. All the methods share those structures, so their agreement doesn't make such a jump a trend in etching. None has been checked against a measurement. RPBE, rev-vdW-DF2 and HSE06 are single points on the r²SCAN+rVV10 structures and lattice, and of those only rev-vdW-DF2 has dispersion. The cell keeps the untreated lattice, so a modified layer can be strained. Energies have no zero-point, thermal or spin–orbit terms, and none is a barrier."], "members": [{"member": "3.1 per nm², or 1/2 for each (1×1) cell of the unreconstructed face", "note": "Bonds cut: 3 Ge–Ge and 3 Ge–H. It had 1 of its 4 ligands, and took 3 from other atoms.", "r²SCAN+rVV10": 4.38, "RPBE": 2.73, "rev-vdW-DF2": 3.28, "HSE06": 4.18}, {"member": "4.7 per nm², or 3/4 for each (1×1) cell of the unreconstructed face", "note": "Bonds cut: 3 Ge–H and 3 Ge–Ge. It had 1 of its 4 ligands, and took 3 from other atoms.", "r²SCAN+rVV10": 4.4, "RPBE": 2.88, "rev-vdW-DF2": 3.38, "HSE06": 4.19}, {"member": "6.3 per nm², or 1 for each (1×1) cell of the unreconstructed face", "note": "Bonds cut: 3 Ge–Ge and 3 Ge–H. It had 1 of its 4 ligands, and took 3 from other atoms.", "r²SCAN+rVV10": 4.45, "RPBE": 2.88, "rev-vdW-DF2": 3.4, "HSE06": 4.22}, {"member": "7.8 per nm², or 5/4 for each (1×1) cell of the unreconstructed face", "note": "Bonds cut: 2 Ge–Ge and 2 Ge–H. It had 2 of its 4 ligands, and took 2 from other atoms. With the rest in its lowest known form it would be 3.18 eV in r²SCAN+rVV10.", "r²SCAN+rVV10": 3.72, "RPBE": 2.36, "rev-vdW-DF2": 2.89, "HSE06": 3.53}, {"member": "9.4 per nm², or 3/2 for each (1×1) cell of the unreconstructed face", "note": "Bonds cut: 4 Ge–Ge and 4 Ge–H. It had none of its 4 ligands, and took 4 from other atoms. With the rest in its lowest known form it would be 2.05 eV in r²SCAN+rVV10.", "r²SCAN+rVV10": 3.6, "RPBE": 2.37, "rev-vdW-DF2": 2.95, "HSE06": 3.32}, {"member": "12.5 per nm², or 2 for each (1×1) cell of the unreconstructed face", "note": "Bonds cut: 1 Ge–Ge and 1 Ge–H. It had 3 of its 4 ligands, and took 1 from other atoms. With the rest in its lowest known form it would be 0.28 eV in r²SCAN+rVV10.", "r²SCAN+rVV10": 1.2, "RPBE": 0.38, "rev-vdW-DF2": 0.88, "HSE06": 0.95}], "agreement": {"margin": 0.03, "all methods": {"on_each_member's_sign": {"agree": 6, "disagree": 0}, "on_each_pair's_order": {"agree": 12, "disagree": 1, "too_close_to_tell": 2}}, "RPBE against r²SCAN+rVV10": {"on_each_member's_sign": {"agree": 6, "disagree": 0}, "on_each_pair's_order": {"agree": 12, "disagree": 0, "too_close_to_tell": 3}, "mean_difference": -1.36, "mean_absolute_difference_as_percent_of_the_mean_size": 37.5, "mean_absolute_difference_in_changes_between_members_as_percent_of_their_mean_size": 27.6}, "rev-vdW-DF2 against r²SCAN+rVV10": {"on_each_member's_sign": {"agree": 6, "disagree": 0}, "on_each_pair's_order": {"agree": 12, "disagree": 1, "too_close_to_tell": 2}, "mean_difference": -0.828, "mean_absolute_difference_as_percent_of_the_mean_size": 22.9, "mean_absolute_difference_in_changes_between_members_as_percent_of_their_mean_size": 27.4}, "HSE06 against r²SCAN+rVV10": {"on_each_member's_sign": {"agree": 6, "disagree": 0}, "on_each_pair's_order": {"agree": 13, "disagree": 0, "too_close_to_tell": 2}, "mean_difference": -0.227, "mean_absolute_difference_as_percent_of_the_mean_size": 6.3, "mean_absolute_difference_in_changes_between_members_as_percent_of_their_mean_size": 3.2}}}]}